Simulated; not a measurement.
{"what": "The passage of one Se atom through graphene with a six-atom hole (one ring).", "series": ["Non-metal atoms through graphene with a six-atom hole (one ring) (the atom changes)", "Se atoms through openings in graphene (the opening changes)", "Se atoms through sheets with a six-atom hole (one ring) (the sheet changes)"], "method": "Plane-wave PAW DFT in VASP 6.6.1, with Gaussian smearing of 0.05 eV, and a correction of the energy for the cell's dipole. Structures, and every value that names no other method, are from r²SCAN+rVV10 on a shifted 2×2 k-mesh, at its own lattice constant. Structures, paths and vibrations are on quicker settings (450 eV, coarser grids and softer datasets), and the values under energies are single points at 500 eV. At each minimum and top the next lower total moment was tried too. So was the next higher, if the free guest and the empty sheet have that much, if moments were opposed, or if the gap for turning a spin was under 1.2 eV. Where a low-lying state had two or more unpaired electrons on separate atoms, one start with those opposed was tried as well. The values of HSE06+D3(BJ), rev-vdW-DF2, RPBE+D3(0) are single points at those structures, from r²SCAN+rVV10's lowest spin state and any of another total within 0.4 eV, and not their own minima or saddles. D3 is added by the library dftd3, with no three-body term. Each value under energies includes the change that r²SCAN+rVV10 gave on a shifted 4×4 k-mesh. The periodic cell is neutral, with one guest, and the sheet free-standing, with no substrate or field. Spin is collinear, with no spin–orbit coupling. Energies are static, with no zero-point or thermal terms, except where they say so.", "search": "The learned potential PET-MAD-S 1.6 proposed the structures: it dropped the atom on up to ten spots of each face (or of one, where they're alike) and put it at 16 random places in the sheet, all within 3.4 Å of the defect's middle. The minima and tops given here were then relaxed in r²SCAN+rVV10, with every atom free and the cell fixed, by our own optimiser. A hop's images were roughly relaxed across it, each with a spring to its proposed place, and its saddle was then converged with no spring. A saddle's order was tested only in the guest's own vibrations. The atom was also dropped into the widest channel in r²SCAN+rVV10 itself, and straight over the potential's best landing if that lay within the sheet and no other drop had reached it. The path is the lowest over all those hops, which may be joined through copies by symmetry. Hops that looked far lower than the highest weren't climbed. No path was tried on which the atom stays behind in place of one of the sheet's, or carries one away, so a lower route may exist.", "lab_check": "This kind missed its only measured barrier: r²SCAN+rVV10 gives 4.2 eV for H through flat graphene, four times the 1.0 eV that one lab infers for it (Sun et al., arXiv:1912.09220), perhaps of another process. H's binding to graphene is within 3% of a value inferred from its lifetime on graphite, and Si's bond in graphene's vacancy within 4% of its imaged length. Six of seven observed sites or moments are right. The exception is H on h-BN, which is seen on B in a thin film, and here rests unbonded. Nothing is checked for the chalcogenides, or for a barrier at a defect.", "known_errors": "The search can miss a lower path or minimum. Two random cases that were searched again, harder and from another seed, gave the same within 1 meV, which is too few to say how often. The cell's size is still untested for atoms. The other functionals are at the main one's lattice constant, so part of their spread is strain. In graphene and h-BN, RPBE gains about 0.8 eV for each Å by which the sheet's bonds lengthen in all, which can be most of a low barrier, and rev-vdW-DF2 a third of that. ", "definitions": "A minimum counts if the guest has pulled none of the sheet's atoms from its place and lies within 4.2 Å of the defect's axis, or else only where no other was found. A landing is the lowest such one that an atom dropped from that side relaxed into, which can lie within the sheet, or any lower one on the paths at over 0.5 Å from the middle on that side, if the way from there has the same top. A barrier is the path's top over that landing, so it leaves out the energy to get away again afterwards. The binding energy is the free atom's and the empty sheet's, less that of the deepest minimum that counts, which needn't lie on the path. A height is over the sheet's middle plane, as that lies about the atom. ", "empty_sheet": {"cell": "C66", "lattice_constant_A": 2.456, "faces_are_alike": true, "widest_straight_channel_radius_to_the_nuclei_A": 2.92, "buckling_A": 0.0, "cell_moment_muB": 0, "largest_opposed_moments_in_the_atoms'_spheres_muB": {"r²SCAN+rVV10": [0.58, -0.58], "HSE06+D3(BJ)": [0.58, -0.58], "rev-vdW-DF2": [0.51, -0.51], "RPBE+D3(0)": [0.52, -0.52]}, "about": "It was relaxed from the lowest form that an earlier search, in our DFT code, had found from starts near the plain cut. One whose atoms have hopped to other sites could be lower.", "largest_move_as_the_opening_relaxed_A": 0.09}, "free_atom_moment_muB": {"r²SCAN+rVV10": 2.0, "HSE06+D3(BJ)": 2.0, "rev-vdW-DF2": 2.0, "RPBE+D3(0)": 2.0}, "outcome": "From above the atom relaxes as far as it does from below, so no barrier was found on the way in. What holds it back is the depth of its minimum. In r²SCAN+rVV10 the opening holds the atom 6.5 eV more tightly than the perfect sheet's face does, so getting away costs more than passing.", "energies": {"barrier_from_above_eV": {"r²SCAN+rVV10": 0.0}, "binding_energy_eV": {"r²SCAN+rVV10": 6.72, "HSE06+D3(BJ)": 6.92, "rev-vdW-DF2": 7.09, "RPBE+D3(0)": 6.7}, "deepest_minimum_over_an_adatom_on_the_perfect_sheet_eV": {"r²SCAN+rVV10": -6.52, "HSE06+D3(BJ)": -6.7, "rev-vdW-DF2": -6.85, "RPBE+D3(0)": -6.48}}, "agreement": {"binding_energy": "The 4 functionals span 0.39 eV (6% of r²SCAN+rVV10's value), and agree on the sign."}, "landing_from_above": {"height_A": -0.01, "nearest_neighbours_A": {"C": [1.92, 1.92]}, "moment_in_the_guest's_paw_sphere_muB": 0.0, "guest_bader_charge_e": 0.38, "largest_move_of_a_sheet_atom_A": 0.12, "cell_moment_muB": 0, "largest_opposed_moments_in_the_atoms'_spheres_muB": {"r²SCAN+rVV10": [0.57, -0.57], "HSE06+D3(BJ)": [0.57, -0.57], "rev-vdW-DF2": [0.51, -0.51], "RPBE+D3(0)": [0.52, -0.52]}}, "held_in_the_widest_channel": {"about": "In r²SCAN+rVV10 on the quicker settings, with the atom held at the height at which that is narrowest, and all else roughly relaxed on a spring. It needn't be a minimum or a saddle.", "over_the_free_atom_eV": -4.03}, "structures": {"about": "Cartesian positions in Å, from r²SCAN+rVV10, of the guest and then of 24 of the sheet's atoms about its way.", "cell": [[14.737, 0.0, 0.0], [-7.368, 12.762, 0.0], [0.0, 0.0, 14.0]], "empty": ["C -1.22 3.55 0.00", "C 0.00 2.92 0.00", "C -1.23 4.97 0.00", "C 2.46 -2.83 0.00", "C 2.53 -1.46 0.00", "C 2.53 1.46 0.00", "C 3.68 0.71 0.00", "C 1.22 3.55 0.00", "C 2.46 2.83 0.00", "C 1.23 4.97 0.00", "C 3.68 -0.71 0.00", "C 3.69 3.55 0.00", "C -4.92 -1.42 0.00", "C -4.92 1.42 0.00", "C -3.68 0.71 0.00", "C -2.46 -2.83 0.00", "C -1.22 -3.55 0.00", "C -3.68 -0.71 0.00", "C -2.53 -1.46 0.00", "C -2.53 1.46 0.00", "C -3.69 3.55 0.00", "C -2.46 2.83 0.00", "C 0.00 -2.92 0.00", "C 1.22 -3.55 0.00"], "landing_from_above": ["Se -0.56 0.98 -0.01", "C -1.26 3.60 -0.01", "C -0.09 2.84 -0.01", "C -1.24 5.00 0.00", "C 2.46 -2.82 0.00", "C 2.54 -1.45 0.01", "C 2.54 1.44 0.00", "C 3.70 0.71 0.00", "C 1.17 3.50 -0.01", "C 2.43 2.81 0.00", "C 1.19 4.93 0.00", "C 3.70 -0.72 0.00", "C 3.67 3.53 0.00", "C -4.89 -1.41 0.00", "C -4.87 1.43 0.00", "C -3.61 0.74 0.00", "C -2.46 -2.85 0.00", "C -1.23 -3.56 0.00", "C -3.64 -0.70 0.00", "C -2.52 -1.48 0.00", "C -2.41 1.50 -0.01", "C -3.71 3.58 0.00", "C -2.48 2.89 -0.01", "C -0.01 -2.93 0.00", "C 1.22 -3.54 0.00"]}, "run_times": ["r²SCAN+rVV10 relaxations of the perfect sheet's unit in VASP, at eight lattice constants (2 atoms): 292 s on 8 vCPUs (AMD EPYC).", "r²SCAN+rVV10 relaxation in VASP, with any trials of other spin states, 6 runs (66 to 67 atoms): 2,184 to 8,672 s each on 16 vCPUs (AMD EPYC, Intel Xeon).", "a search for resting places and paths, by the learned potential PET-MAD-S 1.6 (67 atoms): 114 s on 8 vCPUs (AMD EPYC).", "r²SCAN+rVV10 relaxation of one image across its path, in VASP (67 atoms): 3,485 s on 16 vCPUs (AMD EPYC).", "single points in VASP, with any trials of other spin states, by r²SCAN+rVV10, rev-vdW-DF2, RPBE+D3(0), 2 runs (66 to 67 atoms): 5,115 to 6,444 s each on 16 vCPUs (AMD EPYC).", "single points in VASP, with any trials of other spin states, by r²SCAN+rVV10, HSE06+D3(BJ), 2 runs (66 to 67 atoms): 2,584 to 3,826 s each on 32 vCPUs (AMD EPYC, Intel Xeon).", "single points in VASP, with any trials of other spin states, by r²SCAN+rVV10, rev-vdW-DF2, RPBE+D3(0) (1 atoms): 511 s on 8 vCPUs (AMD EPYC).", "single points in VASP, with any trials of other spin states, by r²SCAN+rVV10, HSE06+D3(BJ) (1 atoms): 389 s on 8 vCPUs (AMD EPYC).", "single points in VASP, with any trials of other spin states, by r²SCAN+rVV10 (1 atoms): 141 s on 8 vCPUs (AMD EPYC)."]}